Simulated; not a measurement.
{"formula": "Rb4AgAuBi2", "space_group": "C2/m", "property": "electric field gradients and quadrupole couplings", "method": {"name": "r²SCAN+rVV10", "program": "dft", "known_error": "These runs use's own PAW data, which differ from the ground state's."}, "notes": ["Spin–orbit coupling is left out, which can move the gradients at and beside Au and Bi. In our tests it moved some heavy elements' by next to nothing, and Bi's in Bi₂Se₃ by over half.", "The remaining notes are on the crystal's structure and ground state.", "The gap in r²SCAN+rVV10 is typically 20 to 30% too narrow, by our tests.", "With spin–orbit coupling a gap in r²SCAN+rVV10 is usually too narrow, so it needn't be nearer the real one than the gap without."], "caution": "Some of these results are doubtful; see the notes after them.", "structure": {"cell": {"a": 8.236, "b": 11.052, "c": 6.693, "beta": 90.45}, "sites": [["Rb", "8j", 0.1674, 0.3308, 0.7452], ["Ag", "2a", 0, 0, 0], ["Au", "2c", 0, 0, 0.5], ["Bi", "4i", 0.2659, 0, 0.7514]], "relaxed_in": "r²SCAN+rVV10", "starting_structure": "a calculated one from the Open Quantum Materials Database"}, "values": {"sites": {"Rb": {"Vzz_1e21_V_per_m2": -1.71, "asymmetry": 0.31, "isotope": "87Rb", "quadrupole_coupling_size_MHz": 5.52, "highest_NQR_line_MHz": 2.81}, "Ag": {"Vzz_1e21_V_per_m2": -17.7, "asymmetry": 0.03}, "Au": {"Vzz_1e21_V_per_m2": -42.7, "asymmetry": 0.01, "isotope": "197Au", "quadrupole_coupling_size_MHz": 564, "highest_NQR_line_MHz": 282}, "Bi": {"Vzz_1e21_V_per_m2": -29.7, "asymmetry": 0.85, "Vzz_axis": "along b", "isotope": "209Bi", "quadrupole_coupling_size_MHz": 304, "highest_NQR_line_MHz": 47.5}}}, "ground_state": {"method": "r²SCAN+rVV10", "program": "dft", "energy_above_hull_meV_per_atom": 0, "magnetic_order": "none"}, "notes_on_the_results": {"notes": ["The gradients are for atoms at rest. Vzz is the tensor's principal value of largest size. A coupling is the size of eQVzz/h, for the isotope's tabulated quadrupole moment Q (Stone, IAEA, INDC(NDS)-0833, 2021, and for Bi arXiv:2503.19488).", "By Löwdin's projections in the DFT code, Bi's p orbital along the axis of Vzz holds 1.62 electrons, and the two across it 1.40 each on average. These counts move charge from anions to cations, so they compare only between sites with like neighbours, and to about 0.03 electron. In our tests such counts followed large changes of a gradient, but not always those of about 10%.", "The gradient at Au is less sure than the known error says. Those of linear gold(I) were 11 to 38% too small, and those of square-planar gold(III) up to 1.9 mm/s off, most of all where the measured one is near zero.", "Where the asymmetry is near 1, Vzz's sign and axis say little."]}, "run_times": {"this_property": ["r²SCAN+rVV10 single point with electric field gradients (8 atoms, 144 k-points): 45 s on 4 vCPUs (Intel Xeon).", "r²SCAN+rVV10 single point (8 atoms, 144 k-points): 54 s on 4 vCPUs (Intel Xeon).", "Together these used 6.6 vCPU-minutes."]}}